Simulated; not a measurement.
{"formula": "BaSrMnTe3", "space_group": "Cmcm", "property": "electronic permittivity and Born charges", "method": {"name": "HSE06 perturbation theory, with the ions held, on the structure from r²SCAN+rVV10, in its magnetic order and averaged over that order's domains", "program": "dft", "known_error": "In our tests of HSE06 on 15 magnetic insulators, beside four in which it gave no value or didn't finish, the electronic permittivity was typically 6% from the measured one, and no crystal's mean error was much over 10%, except in two compounds of Eu, whose values were 20 and 51% too high."}, "notes": ["The indices and the reflectance, at normal incidence, hold well below the gap and above the vibrations, and the polarisability is by Clausius and Mossotti's relation. A single permittivity is a mean over directions, and the single index and the reflectance follow from the mean electronic permittivity. The principal indices are listed lowest first, and the birefringence is their spread.", "Tensors have x along a and y in the plane of a and b, and a Born tensor is that of the atom at its site's listed position, with a row for each direction of the field. An element's sites are numbered in the structure's order.", "The structure's stability wasn't tested in HSE06.", "The values leave out spin–orbit coupling.", "The remaining notes are on the crystal's structure and ground state.", "Without a U, the gap in r²SCAN+rVV10 of a compound with moments on an open d shell can be several times too narrow.", "With spin–orbit coupling a gap in r²SCAN+rVV10 is usually too narrow, so it needn't be nearer the real one than the gap without.", "r²SCAN+rVV10 can choose the wrong magnetic order, or give one to a crystal that really has none."], "caution": "Some of these results are doubtful; see the notes after them.", "structure": {"cell": {"a": 4.623, "b": 15.006, "c": 12.303}, "sites": [["Ba", "4c", 0, 0.2497, 0.25], ["Sr", "4a", 0, 0, 0], ["Mn", "4c", 0, 0.5342, 0.25], ["Te", "4c", 0, 0.9283, 0.25], ["Te", "8f", 0, 0.3557, 0.5755]], "relaxed_in": "r²SCAN+rVV10", "starting_structure": "a calculated one from the Open Quantum Materials Database"}, "values": {"electronic_permittivity": 5.86, "refractive_index": 2.42, "principal_refractive_indices": [2.382, 2.42, 2.458], "birefringence": 0.076, "reflectance_below_the_gap": 0.172, "electronic_polarisability_Å3_per_formula_unit": 31.5, "electronic_permittivity_tensor": [[6.04, 0, 0], [0, 5.67, 0], [0, 0, 5.85]], "born_charges_e": [{"site": "Ba", "mean": 2.78, "tensor": [[2.9, 0, 0], [0, 3.01, 0], [0, 0, 2.42]]}, {"site": "Sr", "mean": 2.19, "tensor": [[2.32, 0, 0], [0, 1.74, 0.39], [0, 0.59, 2.51]]}, {"site": "Mn", "mean": 1.6, "tensor": [[1.87, 0, 0], [0, 1.31, 0], [0, 0, 1.63]]}, {"site": "Te1", "mean": -2.26, "tensor": [[-2.84, 0, 0], [0, -2.13, 0], [0, 0, -1.8]]}, {"site": "Te2", "mean": -2.15, "tensor": [[-2.12, 0, 0], [0, -1.97, 0.12], [0, 0.13, -2.38]]}]}, "ground_state": {"method": "r²SCAN+rVV10", "program": "dft", "energy_above_hull_meV_per_atom": 28, "magnetic_order": "antiferromagnetic"}, "notes_on_the_results": {"notes": ["Those differ slightly, which adds to the error of any difference between the runs, and can by itself fail a check.", "The field's first k-mesh was too coarse, so HSE06's response is from a finer one.", "The remaining notes are on the crystal's structure and ground state.", "The ground state's band edges weren't searched for again with spin–orbit coupling, so its gap with that may be too wide."]}, "run_times": {"this_property": ["HSE06 single point (24 atoms, 6 k-points, spin-polarised): 86 s on 16 vCPUs (Intel Xeon).", "HSE06 DFPT permittivity and Born charges with their ground state (24 atoms, 6 k-points, spin-polarised): 65 min on 32 vCPUs (Intel Xeon).", "PBEsol+U single point (24 atoms, 12 k-points, spin-polarised): 28 s on 4 vCPUs (AMD EPYC).", "PBEsol+U single point (24 atoms, 48 k-points, spin-polarised): 40 s on 16 vCPUs (Intel Xeon).", "PBEsol+U single point with band energies, 2 runs (24 atoms, 48 k-points, spin-polarised): 65 s (bands at 63 k-points) and 89 s (bands at 26 k-points) on 16 vCPUs.", "PBEsol+U DFPT permittivity and Born charges with their ground state (24 atoms, 6 k-points, spin-polarised): 10 min on 16 vCPUs (Intel Xeon).", "PBEsol+U DFPT permittivity and Born charges with their ground state (24 atoms, 20 k-points, further k-points of its own for the field's response, spin-polarised): 7.6 min on 16 vCPUs (Intel Xeon).", "HSE06 DFPT permittivity and Born charges with their ground state (24 atoms, 24 k-points, further k-points of its own for the field's response, spin-polarised): 1.7 h on 32 vCPUs (Intel Xeon).", "Together these used 94 vCPU-hours."]}}